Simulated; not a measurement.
{"formula": "ZnIn2SnP4", "space_group": "I-42m", "property": "surface energy and band edges", "of": {"face": "(1 1 0)", "terminations": ["P, with 2 In at 0.08 Å beneath it as cut", "ZnSnP2, with P at 1.96 Å beneath it as cut"]}, "method": {"name": "r²SCAN on a slab, with HSE06 for the band edges that are marked so", "program": "dft", "known_error": "In our tests on ten faces, ionisation energies were on average 0.4 eV off in HSE06 and 0.8 in r²SCAN, and up to 1.1 and 1.7 too low (MgO), and seven faces' affinities 0.3 and 0.4 eV off on average, and up to 0.9 and 1.2; the surface energy is untested."}, "notes": ["The band edges are the crystal's own, and leave out the face's states in the gap, which either side may hold.", "The cut breaks 4.2 In–P (2.55 Å), 2.1 Sn–P (2.53 Å) and 2.1 Zn–P (2.40 Å) bonds per nm², for the two new faces together.", "The slab's two sides differ, so its energy and stress are their means, and any pair of numbers is in the order of the terminations.", "The slab is bare and stoichiometric. A learned potential (PET-OMat) chose its cut and starting positions, from which r²SCAN relaxed it, with its middle held. A reconstruction may have been missed.", "The values leave out spin–orbit coupling."], "values": {"mean_surface_energy_J_per_m2": 0.76, "ionisation_energy_eV": [5.27, 5.46], "electron_affinity_eV": [4.19, 4.38], "ionisation_energy_hse06_eV": [5.5, 5.67], "electron_affinity_hse06_eV": [4.03, 4.2], "empty_surface_states_below_conduction_bottom_eV": 0.21, "mean_tensile_surface_stress_averaged_over_directions_N_per_m": 0.4, "outer_atoms_move_out_from_slab_middle_A": [{"P": 0.06}, {"Sn": -0.43, "P": 0.23, "Zn": -0.46}]}, "structure": {"cell": {"a": 5.775, "c": 11.587}, "sites": [["Zn", "2a", 0, 0, 0], ["In", "4d", 0, 0.5, 0.25], ["Sn", "2b", 0, 0, 0.5], ["P", "8i", 0.2401, 0.2401, 0.1189]], "relaxed_in": "r²SCAN", "starting_structure": "a calculated one, made by putting other elements into a structure from the Materials Project or the Crystallography Open Database and relaxing it with the learned potential PET-OMat", "slab": {"atoms": 40, "thickness_A": 20.4, "surface_cell": {"a": 7.09, "b": 7.09, "gamma": 109.6}}}, "ground_state": {"method": "r²SCAN", "program": "dft", "energy_above_hull_meV_per_atom": 8, "magnetic_order": "none"}, "notes_on_the_results": {"notes": ["The remaining notes are on the crystal's structure and ground state.", "At its size, the gap in r²SCAN is typically 20 to 40% too narrow, by our tests, and can be under half the real one."]}, "run_times": {"this_property": ["The learned potential PET-OMat, first guess at the structure, which DFT may not use (8 atoms): 11 s on 4 vCPUs (AMD EPYC).", "The learned potential PET-OMat, screening and relaxations of candidate slabs, 3 runs (at most 128 atoms): from 62 s (1 face) to 5.4 min (13 faces) on 16 vCPUs, summing to 7.5 min.", "r²SCAN single point, 12 runs: from 20 s (40 atoms, 9 k-points, cell with vacuum) to 2.2 min (64 atoms, 15 k-points, cell with vacuum) on 16 vCPUs (Intel Xeon), summing to 12 min.", "r²SCAN single point, 5 runs: from 22 s (16 atoms, 45 k-points) to 59 s (16 atoms, 90 k-points) on 4 vCPUs (Intel Xeon), summing to 3.0 min.", "r²SCAN single point, 2 runs: 11 s (8 atoms, 54 k-points) and 22 s (24 atoms, 9 k-points, cell with vacuum) on 4 vCPUs (Intel Xeon).", "r²SCAN relaxation in a fixed cell (24 atoms, 9 k-points, cell with vacuum, 4 steps): 39 s on 4 vCPUs (Intel Xeon 6975P-C).", "r²SCAN relaxation in a fixed cell, 5 runs (cell with vacuum): from 42 s (40 atoms, 9 k-points, 6 steps) to 2.0 min (64 atoms, 8 k-points, 6 steps) on 16 vCPUs (Intel Xeon), summing to 6.1 min.", "r²SCAN single point with band energies, 3 runs (cell with vacuum): from 58 s (40 atoms, 9 k-points, bands at 13 k-points) to 5.2 min (64 atoms, 15 k-points, bands at 22 k-points) on 16 vCPUs (Intel Xeon), summing to 8.9 min.", "r²SCAN single point with band energies, 2 runs (8 atoms, bands at 1 k-point): 7 s (32 k-points) and 9 s (75 k-points) on 4 vCPUs (Intel Xeon).", "HSE06 single point with band energies (8 atoms, 75 k-points, bands at 3 k-points): 16 s on 16 vCPUs (AMD EPYC).", "HSE06 single point, 3 runs (cell with vacuum): from 27 s (24 atoms, 4 k-points) to 6.1 min (48 atoms, 6 k-points) on 16 vCPUs (Intel Xeon), summing to 10 min.", "Together these used 12 vCPU-hours.", "These runs were for 4 cuts of its faces together."]}}